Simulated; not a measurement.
{"formula": "Li4AmSb2", "space_group": "R-3m", "property": "plasma frequency and Fermi velocity", "method": {"name": "r²SCAN", "program": "The DFT code and BoltzTraP2 26.3.1", "known_error": "In our tests on 28 metals, its plasma frequencies missed the measured ones by 13% in the median and were mostly too high, most of all in the magnets Fe and FeSn, at 1.7 and 2.6 times the measured."}, "notes": ["BoltzTraP2 interpolated the bands from 144 irreducible k-points. The sums over the Fermi surface are at 300 K, without spin–orbit coupling. The plasma frequency is Drude's, unscreened. All electrons are taken to have one mean free path λ, which isn't calculated. Correlations that make electrons heavier are left out.", "In reality an actinide's 5f bands are much changed by spin–orbit coupling and by correlation, which are left out, so these figures are only a rough guide wherever those bands reach the Fermi level.", "These are the figures of the magnetic order that is given, and can change much with that order.", "The remaining notes are on the crystal's structure and ground state.", "Nearly all the compounds of Am from which the hull is built are copies of like elements' compounds, so a missing competing phase is likelier than usual.", "A partly filled 5f shell has several states in r²SCAN, and a calculation can end in one that is up to 0.1 eV per atom above the lowest, with another gap and another ranking of the magnetic orders. In our tests, r²SCAN's volumes for metals with moments on americium ran from 4 to 15% too large. In our tests against measurement, r²SCAN bound trivalent americium too weakly, by about 0.8 eV for each Am atom, and tetravalent by 0.4. So it can make americium divalent where it really isn't.", "The ground state's moments on americium are the spins alone, without the orbital moments that spin–orbit coupling brings. In trivalent americium, the usual kind, the orbital moment cancels the spin, so americium may really have no moment.", "DFT can miss strong correlation in the 5f bands of americium, so the real states at the Fermi level may be quite different.", "r²SCAN can give a metal moments that are too large, or that the real one lacks, and can choose the wrong order."], "caution": "Some of these results are doubtful; see the notes after them.", "structure": {"cell": {"a": 4.669, "c": 24.738}, "sites": [["Li", "6c", 0, 0, 0.1364], ["Li", "6c", 0, 0, 0.425], ["Am", "3a", 0, 0, 0], ["Sb", "6c", 0, 0, 0.2512]], "relaxed_in": "r²SCAN", "starting_structure": "a guess, made by putting other elements into another crystal's structure, with its cell estimated from like compounds, by learned potentials and a fit to DFT's volumes"}, "values": {"plasma_frequency_eV": 1.26, "rms_fermi_velocity_1e5_m_per_s": 3.44, "resistivity_times_mean_free_path_1e-16_ohm_m2": 111, "lowest_plasma_frequency_eV": 1.09, "highest_plasma_frequency_eV": 1.33, "resistivity_times_mean_free_path_along_best_axis_1e-16_ohm_m2": 95.6, "resistivity_times_mean_free_path_along_worst_axis_1e-16_ohm_m2": 164, "spin_polarisation_of_current_percent": 100}, "ground_state": {"method": "r²SCAN", "program": "dft", "energy_above_hull_meV_per_atom": 13, "magnetic_order": "ferromagnetic"}, "notes_on_the_results": {"notes": ["The plasma frequency is 1.33 eV in the ab plane and 1.09 along c, with a root mean square of 1.26.", "The resistivity times λ is 95.6 × 10⁻¹⁶ Ω m² in the ab plane and 164 along c, with a harmonic mean of 111.", "The mean plasma frequency is 1.26 eV for the majority spin and 0.00 eV for the minority spin, which add in squares. In these sums the two spins have 0.11 and 0.00 states per eV and atom. With one relaxation time, the current's spin polarisation is 100%, in favour of the majority spin.", "In this method it has few carriers, whose number rests on a slight overlap of the bands, so these figures are only rough.", "The remaining notes are on the crystal's structure and ground state.", "Spin–orbit coupling takes the ground state's density of states at the Fermi level from 0.12 to 0.41 per eV per atom."]}, "run_times": {"this_property": ["r²SCAN single point with band energies, 3 runs (7 atoms, 578 k-points, spin-polarised): from 12 s (bands at 144 k-points) to 33 s (bands at 320 k-points) on 16 vCPUs, summing to 63 s.", "BoltzTraP2, band interpolation and Boltzmann transport, 2 runs (7 atoms, 7 bands): 5 s (58 irreducible k-points) and 5 s (144 irreducible k-points) on 4 vCPUs (AMD EPYC).", "Together these used 17 vCPU-minutes."]}}